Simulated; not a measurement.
{"formula": "GaBi", "space_group": "P4/nmm", "property": "electric field gradients and quadrupole couplings", "method": {"name": "r²SCAN+rVV10", "program": "dft", "known_error": "In our tests on 74 crystals, 83 quadrupole couplings of various elements lay typically 10% from the measured ones, and within 25% four times in five, though small ones can be far off."}, "notes": ["The gradients are for atoms at rest. Vzz is the tensor's principal value of largest size. A coupling is the size of eQVzz/h, for the isotope's tabulated quadrupole moment Q (Stone, IAEA, INDC(NDS)-0833, 2021, and for Bi arXiv:2503.19488). The gradients are calculated with harder PAW data than usual, which can change the gradients at elements other than Bi by about a tenth.", "Spin–orbit coupling is left out, which can move the gradients at and beside Bi. In our tests it moved some heavy elements' by next to nothing, and Bi's in Bi₂Se₃ by over half."], "caution": "Some of these results are doubtful; see the notes after them.", "values": {"sites": {"Ga": {"Vzz_1e21_V_per_m2": -1.89, "asymmetry": 0.0, "isotope": "69Ga", "quadrupole_coupling_size_MHz": 7.83, "highest_NQR_line_MHz": 3.92}, "Bi": {"Vzz_1e21_V_per_m2": -23.7, "asymmetry": 0.0, "Vzz_axis": "along c (towards a neighbouring Ga)", "isotope": "209Bi", "quadrupole_coupling_size_MHz": 242, "highest_NQR_line_MHz": 40.4}}}, "structure": {"origin_choice": 2, "cell": {"a": 3.911, "c": 6.815}, "sites": [["Ga", "2c", 0.25, 0.25, 0.1306], ["Bi", "2c", 0.25, 0.25, 0.7106]], "relaxed_in": "r²SCAN+rVV10", "starting_structure": "a calculated one from the Alexandria database"}, "ground_state": {"method": "r²SCAN+rVV10", "program": "dft", "energy_above_hull_meV_per_atom": 133, "magnetic_order": "none"}, "notes_on_the_results": {"notes": ["By Löwdin's projections, Bi's p orbital along the axis of Vzz holds 1.09 electrons, and the two across it 0.96 each on average. These counts move charge from anions to cations, so they compare only between sites with like neighbours, and to about 0.03 electron. In our tests an imbalance of under 0.2 electron followed the gradient poorly.", "At Ga, a coarser mesh of k-points may change the gradient by up to a quarter, or by 0.04 × 10²¹ V/m² where it is small.", "The remaining notes are on the crystal's structure and ground state.", "The crystal's relaxation began in space group Pmmn with 4 atoms in the primitive cell, and ended within 0.03 Å of the higher symmetry of space group P4/nmm.", "Another structure of this formula, one from the Materials Project in space group F-43m, lies 129 meV per atom below the crystal."]}, "run_times": {"this_property": ["r²SCAN+rVV10 single point with electric field gradients, 2 runs (4 atoms, 800 eV cutoff): 22 s (3,600 k-points) and 58 s (9,600 k-points) on 16 vCPUs (Intel Xeon).", "r²SCAN+rVV10 single point (4 atoms, 2,016 k-points): 20 s on 4 vCPUs (Intel Xeon).", "Together these used 23 vCPU-minutes."]}}